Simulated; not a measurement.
{"formula": "Tl2PbHfS4", "space_group": "C2/c", "property": "lattice thermal conductivity", "of": {"temperature_K": 300}, "method": {"name": "the phonons' Boltzmann equation with three-phonon, four-phonon and isotope scattering, and wave-like tunnelling between branches, on forces from r²SCAN+rVV10", "program": "The DFT code, phono3py 4.13 and FourPhonon 1.3, with our own scripts for the force constants", "known_error": "In our test of r²SCAN near 300 K on 7 crystals with such strongly damped phonons, it was typically a factor of 1.4 from the measured value, and mostly too low."}, "notes": ["The conductivity is a mean over directions, for the perfect lattice as it is at 0 K, whether or not that survives to this temperature.", "The force constants were fitted to the forces in 86 randomly displaced supercells, with Born charges found by perturbation theory with r²SCAN.", "The strongest bonds set the cubic forces' share, which says little of a loosely held atom.", "The carriers' medians are weighted by the heat that each mode carries, and that of the free path needn't be the product of the other two. These medians follow whichever modes still carry the heat, so more scattering can raise them.", "Branches are counted from the lowest at each wavevector.", "The phonons' mesh has 378 wavevectors, and a listed mode's share of the heat is that of all its equivalent wavevectors together. The modes nearest Γ also stand for the longer waves that the mesh misses, so their shares, and those of the lowest frequencies, depend on the mesh. The four-phonon rates are sampled at random, so the lifetime and share of a mode that is scattered mostly that way can be far off.", "Tunnelling between branches is in the conductivity, and is left out of the shares of the heat and of the medians.", "Wavevectors q are in the reciprocal axes of the conventional cell.", "The vibrations are calculated without spin–orbit coupling, which can shift them with such heavy atoms.", "The remaining notes are on the crystal's structure and ground state.", "Without spin–orbit coupling, the gap in r²SCAN+rVV10 of a compound of Pb, Bi or Po can be far wider than the real one, as it is in PbTe and Bi₂Te₃.", "With spin–orbit coupling a gap in r²SCAN+rVV10 is usually too narrow, so it needn't be nearer the real one than the gap without."], "caution": "Some of these results are doubtful; see the notes after them.", "structure": {"cell": {"a": 15.463, "b": 8.229, "c": 6.722, "beta": 109.24}, "sites": [["Tl", "8f", 0.2491, 0.1257, 0.2307], ["Pb", "4e", 0, 0.8769, 0.25], ["Hf", "4e", 0, 0.3791, 0.25], ["S", "8f", 0.0958, 0.3976, 0.0029], ["S", "8f", 0.1068, 0.1639, 0.4635]], "relaxed_in": "r²SCAN+rVV10", "starting_structure": "a measured one from the Crystallography Open Database"}, "values": {"conductivity_W_per_m_K": 0.97, "conductivity_by_axis_W_per_m_K": {"a": 0.85, "b": 1.1, "c": 1.0}, "principal_conductivities_W_per_m_K": [0.83, 1.0, 1.1], "isotopically_pure_conductivity_W_per_m_K": 0.97, "conductivity_in_100_nm_grains_W_per_m_K": 0.79, "conductivity_by_axis_within_one_100_nm_grain_W_per_m_K": {"a": 0.67, "b": 0.9, "c": 0.82}, "frequency_below_which_heat_is_carried_in_100_nm_grains_cm-1": {"50%": 27, "90%": 136}, "percent_of_heat_by_the_lowest_three_branches_in_100_nm_grains": 65, "lattice_thermal_diffusivity_mm2_per_s": 0.62, "isochoric_heat_capacity_MJ_per_m3_K": 1.56, "heat_carriers": {"median_free_path_nm": 21, "median_speed_km_per_s": 1.4, "median_lifetime_ps": 14, "percent_of_heat_capacity_that_carries_half_the_heat": 0.72}, "frequency_below_which_heat_is_carried_cm-1": {"50%": 24, "90%": 90}, "percent_of_heat_by_frequency_cm-1": {"0 to 20": 35, "20 to 40": 39, "40 to 60": 7, "60 to 80": 6, "80 to 100": 4, "100 to 120": 1, "120 to 140": 0, "140 to 160": 1, "160 to 180": 2, "over 180": 5}, "percent_of_heat_by_branch": {"1": 29, "2": 23, "3": 21, "4": 1, "5": 0, "6": 0, "7 to 48": 26}, "modes_that_carry_the_most_heat": [{"branch": 3, "at": "q = (0, 0, 1/9)", "equivalent_wavevectors": 2, "frequency_cm-1": 18, "speed_km_per_s": 3.0, "lifetime_ps": 53, "percent_of_heat": 5.3}, {"branch": 3, "at": "q = (1/3, 0, 0)", "equivalent_wavevectors": 2, "frequency_cm-1": 23, "speed_km_per_s": 2.9, "lifetime_ps": 29, "percent_of_heat": 3.5}, {"branch": 3, "at": "q = (0, 1/7, 0)", "equivalent_wavevectors": 2, "frequency_cm-1": 19, "speed_km_per_s": 3.1, "lifetime_ps": 29, "percent_of_heat": 3.4}, {"branch": 2, "at": "q = (1/3, 0, −1/9)", "equivalent_wavevectors": 2, "frequency_cm-1": 14, "speed_km_per_s": 1.8, "lifetime_ps": 54, "percent_of_heat": 2.4}, {"branch": 3, "at": "q = (0, 1/7, 1/9)", "equivalent_wavevectors": 4, "frequency_cm-1": 27, "speed_km_per_s": 2.8, "lifetime_ps": 14, "percent_of_heat": 2.2}, {"branch": 2, "at": "q = (0, 1/7, 1/9)", "equivalent_wavevectors": 4, "frequency_cm-1": 15, "speed_km_per_s": 2.1, "lifetime_ps": 24, "percent_of_heat": 2.1}, {"branch": 1, "at": "q = (1/3, 1/7, −1/9)", "equivalent_wavevectors": 4, "frequency_cm-1": 17, "speed_km_per_s": 1.8, "lifetime_ps": 28, "percent_of_heat": 1.9}, {"branch": 1, "at": "q = (0, 1/7, 1/9)", "equivalent_wavevectors": 4, "frequency_cm-1": 11, "speed_km_per_s": 1.4, "lifetime_ps": 40, "percent_of_heat": 1.7}], "heat_capacity_weighted_anharmonic_linewidth_percent_of_frequency": 5.3, "cubic_forces_at_classical_thermal_displacements_percent_of_harmonic": 20, "four_phonon_percent_of_heat_carrying_phonons_scattering": 17, "tunnelling_percent_of_conductivity": 22}, "ground_state": {"method": "r²SCAN+rVV10", "program": "dft", "energy_above_hull_meV_per_atom": 0, "magnetic_order": "none"}, "notes_on_the_results": {"notes": ["The direction of the lowest principal value lies 2° from the normal to b and c.", "The conductivity would be 18% higher without four-phonon scattering, and unchanged in the relaxation-time approximation.", "Our own correction for the longest sound waves, which phono3py's mesh samples poorly, gives 12% of the conductivity.", "The grains' walls are taken to scatter every phonon. The conductivity in grains includes 0.21 W/(m K) of tunnelling, which was calculated again with the walls' scattering added to the modes' widths. The values by axis within one grain include tunnelling.", "Tunnelling isn't calculated again for the mean values without four-phonon scattering and with one isotope of each element, but is held at 0.21 W/(m K).", "By the fitted force constants, the lowest optical mode at Γ is 35 cm⁻¹, with 76% of its kinetic energy on Tl and 18% on Pb; and the lowest mode of the waves that double the cell, at q = (1, 0, 1/2), is 26 cm⁻¹, with 58% of its kinetic energy on Tl and 24% on Pb. Under 40 cm⁻¹ the fit can be off by tens of cm⁻¹, and can hide a weak instability. A mode can be low because its atoms are heavy, so these shares needn't show which atom is held most loosely.", "At 300 K its phonons are strongly damped. Heat then also shifts their frequencies, which is left out, and can change the value by a third or more.", "A separate calculation of its harmonic spectrum, by frozen waves, found no imaginary mode at its own wavevectors."]}, "run_times": {"this_property": ["Drawing of randomly displaced supercells: 2 s on 4 vCPUs (AMD EPYC).", "r²SCAN+rVV10 single point, 90 runs: from 6 s (48 atoms, 4 k-points) to 34 s (80 atoms, 9 k-points) on 16 vCPUs (AMD EPYC), summing to 28 min.", "r²SCAN DFPT permittivity and Born charges with their ground state (16 atoms, 48 k-points, further k-points of its own for the field's response): 59 s on 16 vCPUs (AMD EPYC).", "phono3py and FourPhonon, phonon Boltzmann transport with three-phonon scattering and randomly sampled four-phonon processes, after a fit of force constants to given forces (16 atoms, 378 three-phonon q-points): 4.2 min on 16 vCPUs (Intel Xeon).", "Together these used 8.8 vCPU-hours."]}}